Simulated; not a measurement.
{"formula": "MnGeO4", "space_group": "Cmmm", "property": "infrared spectrum", "method": {"name": "r²SCAN+U (U = 1.7 eV on Mn), from the harmonic vibrations at Γ and the Born charges, with those charges from Berry phases, and with the electronic permittivity in HSE06", "program": "dft", "known_error": "In our tests of r²SCAN on 200 measured infrared and Raman lines of 41 crystals, half of the frequencies were within 1.6% and nine in ten within 7%, soft ones worst, but no intensity was compared with a measurement; none of those tests was on a magnet."}, "notes": ["In our tests HSE06's electronic permittivity was 5% below the measured one in MnO, and 7 to 25% below PBEsol+U's in four oxides.", "By symmetry, the optical modes are 2Ag + 2B1g + B2g + B3g, seen in Raman spectra alone; and 3B1u + 3B2u + 3B3u, seen in infrared spectra alone.", "Only a few kinds of bond are examined in naming a mode's motion, so it may also stretch others.", "The lines are at their harmonic, transverse frequencies. Stability away from Γ wasn't calculated. Intensities are areas, averaged over directions and for a mole of the formula as it's written. A relative one has the largest as 100, and is null where symmetry forbids the line. Brackets give the direction of the field that is absorbed. Only the main shares of the kinetic energy are given.", "The remaining notes are on the crystal's structure and ground state.", "In our tests on oxides, the gap in r²SCAN with a U missed measured ones by 0.5 eV on average, and was about as often too wide as too narrow.", "r²SCAN+U can choose the wrong magnetic order, or give one to a crystal that really has none."], "values": {"infrared_active_lines": 9, "strongest_line_cm-1": 519, "its_intensity_km_per_mol": 2508, "total_intensity_km_per_mol": 6896, "highest_polar_longitudinal_frequency_cm-1": 826, "lines": [{"frequency_cm-1": 143, "symmetry": "B1g", "relative_intensity": null, "raman_active": true, "kinetic_energy": "O 100%"}, {"frequency_cm-1": 229, "symmetry": "B1u (∥ c)", "relative_intensity": 0, "raman_active": false, "kinetic_energy": "Ge 45%, Mn 45%"}, {"frequency_cm-1": 296, "symmetry": "B2u (∥ b)", "relative_intensity": 37, "raman_active": false, "kinetic_energy": "Ge 52%, O 45%"}, {"frequency_cm-1": 317, "symmetry": "B3u (∥ a)", "relative_intensity": 21, "raman_active": false, "kinetic_energy": "O 70%, Ge 30%"}, {"frequency_cm-1": 381, "symmetry": "B2u (∥ b)", "relative_intensity": 0, "raman_active": false, "kinetic_energy": "Mn 47%, O 43%"}, {"frequency_cm-1": 416, "symmetry": "B3u (∥ a)", "relative_intensity": 19, "raman_active": false, "kinetic_energy": "Mn 71%, Ge 20%", "motion": "stretches Mn–O"}, {"frequency_cm-1": 445, "symmetry": "B1g", "relative_intensity": null, "raman_active": true, "kinetic_energy": "O 100%"}, {"frequency_cm-1": 512, "symmetry": "B2g", "relative_intensity": null, "raman_active": true, "kinetic_energy": "O 100%", "motion": "stretches Ge–O"}, {"frequency_cm-1": 519, "symmetry": "B1u (∥ c)", "relative_intensity": 100, "raman_active": false, "kinetic_energy": "O 66%, Mn 24%", "motion": "stretches Mn–O"}, {"frequency_cm-1": 556, "symmetry": "B3g", "relative_intensity": null, "raman_active": true, "kinetic_energy": "O 100%", "motion": "stretches Mn–O"}, {"frequency_cm-1": 566, "symmetry": "B3u (∥ a)", "relative_intensity": 69, "raman_active": false, "kinetic_energy": "O 88%", "motion": "stretches Ge–O and Mn–O"}, {"frequency_cm-1": 620, "symmetry": "B1u (∥ c)", "relative_intensity": 0, "raman_active": false, "kinetic_energy": "O 92%", "motion": "stretches Ge–O"}, {"frequency_cm-1": 688, "symmetry": "B2u (∥ b)", "relative_intensity": 30, "raman_active": false, "kinetic_energy": "O 78%, Mn 22%", "motion": "stretches Mn–O and Ge–O"}, {"frequency_cm-1": 689, "symmetry": "Ag", "relative_intensity": null, "raman_active": true, "kinetic_energy": "O 100%", "motion": "stretches Ge–O and Mn–O"}, {"frequency_cm-1": 828, "symmetry": "Ag", "relative_intensity": null, "raman_active": true, "kinetic_energy": "O 100%", "motion": "stretches Mn–O and Ge–O"}]}, "structure": {"cell": {"a": 6.216, "b": 6.245, "c": 2.875}, "sites": [["Mn", "2a", 0, 0, 0], ["Ge", "2c", 0.5, 0, 0.5], ["O", "4g", 0.3064, 0, 0], ["O", "4j", 0, 0.1948, 0.5]], "relaxed_in": "r²SCAN+U (U = 1.7 eV on Mn)", "starting_structure": "a guess, made by putting other elements into another crystal's structure, and relaxing or resizing it with learned potentials"}, "ground_state": {"method": "r²SCAN+U", "program": "dft", "energy_above_hull_meV_per_atom": 0, "magnetic_order": "antiferromagnetic"}, "notes_on_the_results": {"notes": ["The Born charges, as means over directions and each element's atoms, are 4.47 for Mn, 4.87 for Ge and −2.34 for O. A line's dipole needn't follow from the mean Born charges, since their principal values run from 2.44 to 6.00 for Mn and from −3.90 to −0.95 for O."]}, "run_times": {"this_property": ["r²SCAN+U finite-difference Γ-point phonons with their ground state (12 atoms, 192 k-points, spin-polarised): 1.7 min on 16 vCPUs (AMD EPYC).", "r²SCAN+U single point with Berry-phase polarisation, 11 runs (12 atoms, 468 k-points, spin-polarised): 9 to 27 s each on 16 vCPUs (AMD EPYC), summing to 3.5 min.", "HSE06 single point (12 atoms, 72 k-points, spin-polarised): 17 s on 16 vCPUs (AMD EPYC).", "HSE06 DFPT permittivity and Born charges with their ground state (12 atoms, 72 k-points, further k-points of its own for the field's response, spin-polarised): 3.9 min on 16 vCPUs (AMD EPYC).", "Together these used 2.5 vCPU-hours."]}}